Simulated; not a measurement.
{"formula": "ZrW2O8", "space_group": "P2_13", "property": "the elastic constants, and the bulk, shear and Young's moduli", "method": {"name": "small strains, starting from the crystal as relaxed in r²SCAN", "program": "VASP 6.6.1", "run_in": "r²SCAN", "as_run": ["VASP strained the relaxed crystal, in r²SCAN."], "in_general": "The cell is strained slightly along each independent direction, its atoms are relaxed, and the elastic constants are read from the stresses, in the ground state's own method and magnetic order. The moduli are Hill's means for a dense polycrystal at 0 K. They say how a perfect crystal gives at first, and nothing of when it yields or breaks. Our DFT code, VASP or ABINIT gives the forces and stresses, and our own scripts fit the constants to them. Outside our DFT code they also relax the atoms, and they correct VASP's stress for its cutoff."}, "notes": ["VASP strained the relaxed crystal, in r²SCAN."], "values": {"bulk_modulus_in_GPa": 100, "shear_modulus_in_GPa": 32, "Young's_modulus_in_GPa": 88}, "structure": {"cell": {"a": 9.212}, "sites": [["Zr", "4a", 0.2516, 0.2516, 0.2516], ["W", "4a", 0.5916, 0.5916, 0.5916], ["W", "4a", 0.8496, 0.8496, 0.8496], ["O", "4a", 0.4841, 0.4841, 0.4841], ["O", "4a", 0.7407, 0.7407, 0.7407], ["O", "12b", 0.036, 0.8063, 0.8164], ["O", "12b", 0.0441, 0.3035, 0.1883]], "relaxed_in": "r²SCAN", "starting_structure": "a measured one from the Crystallography Open Database"}, "notes_on_the_results": {"notes": ["Elastic constants in GPa (atoms relaxed under strains of about 1%): C₁₁ = 155, C₁₂ = 71.8, C₄₄ = 27.2.", "A polycrystal, by Hill's mean: bulk modulus 99.6 GPa, shear modulus 32.3 GPa, Young's modulus 87.6 GPa, Poisson's ratio 0.35."]}, "run_times": {"this_calculation": ["The learned potential PET-OMat, finite-difference Hessian to precondition DFT's relaxation, 3 runs (44 atoms): 9 to 30 s each on 4 vCPUs (AMD EPYC), summing to 66 s.", "VASP, r²SCAN relaxation in a fixed cell for the elastic constants, 2 runs (44 atoms, 32 k-points): 1.7 h (12 steps) and 2.2 h (15 steps) on 32 vCPUs (AMD EPYC).", "VASP, r²SCAN relaxation in a fixed cell for the elastic constants (44 atoms, 32 k-points, 5 steps): 31 min on 16 vCPUs (AMD EPYC).", "Together these used 132 vCPU-hours."]}}